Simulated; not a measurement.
{"formula": "BaAcMnO4", "space_group": "I4mm", "property": "band gap", "method": {"name": "HSE06, without phonons or spin–orbit coupling", "program": "dft", "known_error": "In our tests HSE06 and r²SCAN disagreed on which magnets are half-metals, as on Co₂MnSi and Co₂FeSi, and we have no test of one spin's gap against measurement."}, "notes": ["HSE06 exaggerates a metal's splitting of the spins, and can make a half-metal of one that really has no such gap, or no moments.", "The calculation keeps the crystal's symmetry, so it could miss a gap that needs orbitals or charges to order, or atoms to pair.", "The remaining notes are on the crystal's structure and ground state.", "r²SCAN+U can choose the wrong magnetic order, or give one to a crystal that really has none."], "caution": "The crystal's structure or ground state is in some doubt; see the notes after the results.", "structure": {"cell": {"a": 3.981, "c": 13.192}, "sites": [["Ba", "2a", 0, 0, 0], ["Mn", "2a", 0, 0, 0.3595], ["Ac", "2a", 0, 0, 0.7175], ["O", "2a", 0, 0, 0.1985], ["O", "2a", 0, 0, 0.5256], ["O", "4b", 0, 0.5, 0.3499]], "relaxed_in": "r²SCAN+U (U = 1.7 eV on Mn)", "starting_structure": "a calculated one from the Alexandria database"}, "values": {"band_gap_eV": 0.0, "gap_of_one_spin_eV": 4.51, "sizes_of_the_largest_moments_within_atomic_spheres_μB": {"Mn": 3.53}}, "ground_state": {"method": "r²SCAN+U", "program": "dft", "energy_above_hull_meV_per_atom": 12, "band_gap_eV": 0.0, "band_gap_with_spin_orbit_eV": 0.0, "magnetic_order": "ferromagnetic", "kind_of_order_is_decided_in_this_method": false}, "notes_on_the_results": {"notes": ["It is a half-metal in HSE06: the minority spin has a gap of 4.51 eV, with the Fermi level about 2.2 eV above the gap's lower edge.", "In r²SCAN+U it is a half-metal too.", "The remaining notes are on the crystal's structure and ground state.", "The magnetic order is undecided, since the lowest states are too close to rank with confidence.", "The Mn ions lie on a symmetry axis and, by a rough count from the net moment, may have their d level partly filled, and no run started from a Jahn–Teller distortion that alternates from ion to ion. So r²SCAN+U could have missed a gap that needs such a distortion, or an order of the orbitals or charges.", "The crystal comes out as a metal with its U, which suits insulators: a U favours moments, and an order of charges or orbitals that would open a gap can be missed."]}, "run_times": {"this_property": ["HSE06 single point with band energies, 2 runs (7 atoms, 147 k-points, bands at 5 k-points, spin-polarised): 66 s to 1.9 min each on 16 vCPUs (Intel Xeon).", "PBEsol+U single point, 2 runs (7 atoms, 32 k-points, spin-polarised): 10 s each on 4 vCPUs (Intel Xeon).", "PBEsol+U search for the lowest filling of the orbitals (7 atoms, 32 k-points, spin-polarised, light settings): 19 s on 4 vCPUs (Intel Xeon).", "Together these used 50 vCPU-minutes."]}}